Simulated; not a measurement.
{"formula": "Hf2PtGe2", "space_group": "C2/m", "property": "band gap", "method": {"name": "HSE06, without phonons or spin–orbit coupling", "program": "dft", "known_error": "In our tests HSE06 closed several narrow gaps, of up to 0.3 eV, and an optical one of 0.75 eV. A zero can also be false where the real crystal has a lower symmetry."}, "values": {"band_gap_eV": 0.0, "band_gap_with_spin_orbit_eV": null}, "structure": {"cell": {"a": 9.999, "b": 4.048, "c": 9.825, "beta": 117.1}, "sites": [["Hf", "4i", 0.0091, 0, 0.1832], ["Hf", "4i", 0.1808, 0, 0.604], ["Pt", "4i", 0.2863, 0, 0.1682], ["Ge", "4i", 0.3602, 0, 0.9475], ["Ge", "4i", 0.455, 0, 0.6101]], "relaxed_in": "r²SCAN", "starting_structure": "a guess, made by putting other elements into a known structure and scaling its cell"}, "ground_state": {"method": "r²SCAN", "program": "dft", "energy_above_hull_meV_per_atom": 114, "band_gap_eV": 0.0, "band_gap_with_spin_orbit_eV": 0.0, "magnetic_order": "none"}, "notes_on_the_results": {"notes": ["HSE06 with spin–orbit coupling wasn't run, since so plain a metal would have no gap with it either."]}, "run_times": {"this_property": ["HSE06 single point with band energies (10 atoms, 100 k-points, bands at 6 k-points): 25 s on 16 vCPUs (AMD EPYC)."]}}